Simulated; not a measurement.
{"formula": "La4NiZn3", "space_group": "P4/mmm", "property": "electric field gradients and quadrupole couplings", "method": {"name": "r²SCAN", "program": "our DFT code", "known_error": "In our tests on 74 crystals, 83 quadrupole couplings of various elements lay typically 10% from the measured ones, and within 25% four times in five, though small ones can be far off."}, "notes": ["The gradients are for atoms at rest. Vzz is the tensor's principal value of largest size. A coupling is the size of eQVzz/h, for the isotope's tabulated quadrupole moment Q (Stone, IAEA, INDC(NDS)-0833, 2021). A site's number counts its element's sites in the structure's order.", "The gradient at Ni is less sure than the known error says. In our repeats of gradients over 0.3 × 10²¹ V/m² that passed our other checks, our DFT code's and VASP's sizes differed by over a quarter at 17 of 48 sites of Ni and 12 of 44 of Ir, against 4% of all others."], "caution": "Some of these results are doubtful; see the notes after them.", "values": {"sites": {"La1": {"Vzz_1e21_V_per_m2": 2.72, "asymmetry": 0.0, "Vzz_axis": "along c (towards a neighbouring La)", "isotope": "139La", "quadrupole_coupling_size_MHz": 13.5, "highest_NQR_line_MHz": 2.9}, "La2": {"Vzz_1e21_V_per_m2": -1.42, "asymmetry": 0.0, "Vzz_axis": "along c", "isotope": "139La", "quadrupole_coupling_size_MHz": 7.05, "highest_NQR_line_MHz": 1.51}, "Ni": {"Vzz_1e21_V_per_m2": -0.64, "asymmetry": 0.0, "isotope": "61Ni", "quadrupole_coupling_size_MHz": 2.49, "highest_NQR_line_MHz": 1.25}, "Zn1": {"Vzz_1e21_V_per_m2": null}, "Zn2": {"Vzz_1e21_V_per_m2": 0.22, "asymmetry": 0.0, "isotope": "67Zn", "quadrupole_coupling_size_MHz": 0.646, "highest_NQR_line_MHz": 0.194}}}, "structure": {"cell": {"a": 3.694, "c": 14.849}, "sites": [["La", "2g", 0, 0, 0.1121], ["La", "2g", 0, 0, 0.3722], ["Ni", "1c", 0.5, 0.5, 0], ["Zn", "1d", 0.5, 0.5, 0.5], ["Zn", "2h", 0.5, 0.5, 0.245]], "relaxed_in": "r²SCAN", "starting_structure": "a calculated one from the Alexandria database"}, "ground_state": {"method": "r²SCAN", "program": "our DFT code", "energy_above_hull_meV_per_atom": 31, "magnetic_order": "none"}, "notes_on_the_results": {"notes": ["In 10²¹ V/m², Vzz comes out as +0.29 (asymmetry 0.00) at Zn1. That isn't given as a value, since it changes much with the k-points.", "At La2, a coarser mesh of k-points changes the gradient by 7%.", "At Ni and Zn2, a coarser mesh of k-points may change the gradient by up to a quarter, or by 0.04 × 10²¹ V/m² where it is small."]}, "run_times": {"this_property": ["Our DFT code, r²SCAN single point with electric field gradients (8 atoms, 1,936 k-points): 16 s on 16 vCPUs (AMD EPYC).", "Our DFT code, r²SCAN single point with electric field gradients (8 atoms, 864 k-points): 30 s on 4 vCPUs (AMD EPYC).", "Together these used 6.3 vCPU-minutes."]}}